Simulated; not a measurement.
{"formula": "LaIrCu", "space_group": "Imma", "property": "relaxed structure and formation energy", "method": {"name": "r²SCAN", "program": "dft", "known_error": "On alloys and other crystals with few anions or none in our tests, it missed measured formation enthalpies by 0.05 eV per atom and volumes by 1.5% on average. Its competing phases and elements may have used any of our builds. Put on one zero, their energies agreed within 0.13 meV per atom in nine of ten, but about one magnetic run in fifty ended in another state."}, "notes": ["A learned potential took the relaxation's first steps, and DFT finished it. No distortion of lower symmetry was looked for, except any that an order of spins or orbitals brings, so the crystal may be unstable against one.", "The values with spin–orbit coupling rest on a further run, with no atom moved. All the others leave it out.", "The hull is built from a list of measured and predicted phases of these elements, in the same method. Most of those were relaxed by a learned potential and then loosely by DFT, which in a few left the potential's cell as it was.", "In our tests the cohesive energies of 22 transition metals missed by 0.4 eV per atom on average, and a compound carries its elements' errors in proportion.", "The states at the Fermi level are averaged over about 0.1 eV.", "The formation energy is relative to double hcp La, fcc Ir and fcc Cu.", "Our list of phases has no other structure of this formula, so none was compared."], "values": {"formation_energy_eV_per_atom": -0.497, "energy_above_hull_meV_per_atom": 53, "cohesive_energy_eV_per_atom": 5.48, "band_gap_eV": 0.0, "states_at_fermi_level_per_eV_per_atom": 0.43, "unenhanced_sommerfeld_coefficient_mJ_per_K2_per_mol_of_atoms": 1.03, "density_g_per_cm3": 11.91, "volume_Å3_per_atom": 18.34, "magnetic_order": "none", "formation_energy_with_spin_orbit_eV_per_atom": -0.49, "band_gap_with_spin_orbit_eV": 0.0, "states_at_fermi_level_with_spin_orbit_per_eV_per_atom": 0.43, "dimensions_of_bonding": 3, "is_polar": false, "nearest_neighbours_Å": {"Cu–Cu": 2.51, "Ir–Cu": 2.71, "La–Ir": 3.04}, "neighbours": {"La": "6 Ir (4 at 3.04 and 2 at 3.22 Å), 6 Cu (2 at 3.16 and 4 at 3.25 Å) and 4 La (2 at 3.16 and 2 at 3.44 Å)", "Ir": "4 Cu at 2.71 Å, 2 Ir at 2.84 Å and 6 La (4 at 3.04 and 2 at 3.22 Å) [icosahedron]", "Cu": "2 Cu at 2.51 Å, 4 Ir at 2.71 Å and 6 La (2 at 3.16 and 4 at 3.25 Å) [icosahedron]"}, "lowest_mixture_of_other_formulas": [{"formula": "LaIr", "space_group": "P6_3/mmc", "share_of_atoms": 0.5, "formation_energy_eV_per_atom": -0.8, "structure_is_from": "Alexandria"}, {"formula": "LaIrCu4", "space_group": "Cmmm", "share_of_atoms": 0.5, "formation_energy_eV_per_atom": -0.301, "structure_is_by_analogy": true}], "energy_above_that_mixture_meV_per_atom": 53}, "structure": {"cell": {"a": 5.018, "b": 5.68, "c": 7.723}, "sites": [["La", "4e", 0, 0.25, 0.6252], ["Ir", "4a", 0, 0, 0], ["Cu", "4c", 0.25, 0.25, 0.25]], "relaxed_in": "r²SCAN", "before_relaxation": {"source": "a calculated one from the Alexandria database", "space_group": "Imma", "cell": {"a": 5.054, "b": 5.695, "c": 7.794}, "sites": [["La", "4e", 0, 0.25, 0.6255], ["Ir", "4a", 0, 0, 0], ["Cu", "4c", 0.25, 0.25, 0.25]]}}, "notes_on_the_results": {"notes": ["The relaxed crystal is itself among the listed phases, one from Alexandria.", "No lower state came from starting with parallel spins."]}, "run_times": {"relaxation_and_ground_state": ["The learned potential PET-MAD, first guess at the structure, which DFT may not use (6 atoms): 14 s on 4 vCPUs (AMD EPYC).", "r²SCAN single point, 5 runs (6 atoms): from 6 s (288 k-points, spin-polarised, light settings) to 16 s (10×10×10 k-mesh) on 4 vCPUs, summing to 52 s.", "r²SCAN relaxation (6 atoms, 7×7×7 k-mesh, 6 steps): 20 s on 4 vCPUs (AMD EPYC).", "r²SCAN single point with band energies (6 atoms, 384 k-points, bands at 286 k-points): 14 s on 4 vCPUs (Intel Xeon 6975P-C).", "r²SCAN single point with density of states (6 atoms, 6×6×6 k-mesh, 12×12×12 k-mesh for the density of states): 8 s on 4 vCPUs (Intel Xeon 6975P-C).", "r²SCAN+SOC single point with density of states (6 atoms, 6×6×6 k-mesh, 12×12×12 k-mesh for the density of states): 41 s on 4 vCPUs (Intel Xeon 6975P-C).", "Together these used 9.9 vCPU-minutes."]}}